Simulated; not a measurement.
{"formula": "Hg6Si2O7", "space_group": "C2/m", "property": "Bader charges", "method": {"name": "r²SCAN, with Bader's analysis of the density", "program": "our DFT code", "known_error": "In our tests on over 100 crystals, our DFT code's and VASP's mean charges of an element differed by 0.01 e in the median, and by about 0.3 e at most, in perchlorates, where our DFT code's match a calculation with all the electrons."}, "notes": ["Sites are numbered by element in the order of the structure's list, and are given only where an element's atoms differ by 0.05 e or more.", "A Bader charge is not an oxidation state: in a salt it's usually smaller, and in an alloy it also counts how the atoms share the space.", "Our own script averages the atoms' charges, and gives any maximum of the density on a bond between two like atoms of a non-metal or metalloid to those atoms.", "The values leave out spin–orbit coupling.", "The remaining notes are on the crystal's structure and ground state.", "The gap in r²SCAN is typically 20 to 30% too narrow, by our tests."], "values": {"mean_charges_e": {"Hg": 0.59, "Si": 3.31, "O": -1.45}, "charges_of_unlike_sites_e": {"O1": -1.7, "O2": -1.4, "O3": -1.42}, "mean_basin_volumes_Å3": {"Hg": 24.6, "Si": 2.8, "O": 14.7}}, "structure": {"cell": {"a": 11.818, "b": 7.634, "c": 6.1, "beta": 111.57}, "sites": [["Hg", "4i", 0.3853, 0, 0.9528], ["Hg", "8j", 0.116, 0.26, 0.5831], ["Si", "4i", 0.1474, 0, 0.1031], ["O", "2a", 0, 0, 0], ["O", "4i", 0.1944, 0, 0.8805], ["O", "8j", 0.1937, 0.1766, 0.262]], "relaxed_in": "r²SCAN", "starting_structure": "a measured one from the Crystallography Open Database"}, "ground_state": {"method": "r²SCAN", "program": "our DFT code", "energy_above_hull_meV_per_atom": 0, "magnetic_order": "none"}, "run_times": {"this_property": ["Our DFT code, r²SCAN single point with Bader charges (15 atoms, 150 k-points): 24 s on 4 vCPUs (AMD EPYC)."]}}